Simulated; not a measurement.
{"formula": "KNa2NpI6", "space_group": "R3", "property": "effective masses", "method": {"name": "r²SCAN+rVV10 without spin–orbit coupling or phonons, as the bare bands' conductivity masses, averaged over each edge's carriers at 300 K", "program": "The DFT code and BoltzTraP2 26.3.1"}, "notes": ["A carrier's mass is the harmonic mean over directions.", "The distance to the next band is the least at one k-point, among the states within 0.1 eV of the edge.", "A density-of-states mass is that of one band with both spins which would hold as many carriers.", "The moments are held in their order, which a real crystal may have lost at 300 K. Another order, even of nearly the same energy, can halve or double a heavy mass.", "Values are capped at 50 mₑ. A heavier mass is only rough, and the interpolation's noise can make it far too light.", "In reality an actinide's 5f bands are much changed by spin–orbit coupling and by correlation, which are left out, so the figures for any edge that is made of them are only a rough guide.", "Coordinates of k are in the reciprocal axes of the conventional cell.", "The remaining notes are on the crystal's structure and ground state.", "A partly filled 5f shell has several states in r²SCAN, and a calculation can end in one that is up to 0.1 eV per atom above the lowest, with another gap and another ranking of the magnetic orders.", "The ground state's moments on neptunium are the spins alone, without the orbital moments that spin–orbit coupling brings. The real moments on neptunium, and their order, may be quite different, or they may vanish.", "r²SCAN puts the filled 5f levels of neptunium too high and the empty ones too low, so the real gap may be much wider than r²SCAN's, as it was by 1.5 to 2 eV in our tests of three dioxides.", "r²SCAN+rVV10 can choose the wrong magnetic order, or give one to a crystal that really has none."], "caution": "Some of these results are doubtful; see the notes after them.", "values": {"electron_mass_mₑ": "over 50", "electron_masses_by_direction_mₑ": {"in the ab plane": "over 50", "along c": "over 50"}, "electron_density_of_states_mass_mₑ": 19, "effective_density_of_conduction_states_at_300_K_per_cm3": 2.1e+21, "conduction_bottom_at": "zone-boundary point k = (0, 0, 1.5)", "distance_to_the_next_conduction_band_of_its_spin_eV": 0.06, "distance_to_the_conduction_bottom_of_the_other_spin_eV": 0.81, "hole_mass_mₑ": 11, "hole_masses_by_direction_mₑ": {"in the ab plane": 27, "along c": 5.3}, "hole_density_of_states_mass_mₑ": 4.9, "effective_density_of_valence_states_at_300_K_per_cm3": 2.7e+20, "valence_top_at": "Γ", "distance_to_the_next_valence_band_of_its_spin_eV": 0.08, "distance_to_the_valence_top_of_the_other_spin_eV": 1.25}, "structure": {"cell": {"a": 8.016, "c": 22.304}, "sites": [["K", "3a", 0, 0, 0], ["Na", "3a", 0, 0, 0.1881], ["Na", "3a", 0, 0, 0.6994], ["Np", "3a", 0, 0, 0.5133], ["I", "9b", 0.0077, 0.3339, 0.1049], ["I", "9b", 0.0555, 0.7105, 0.2689]], "relaxed_in": "r²SCAN+rVV10", "starting_structure": "a calculated one from the Alexandria database"}, "ground_state": {"method": "r²SCAN+rVV10", "program": "dft", "energy_above_hull_meV_per_atom": 44, "magnetic_order": "ferromagnetic", "kind_of_order_is_decided_in_this_method": false}, "notes_on_the_results": {"notes": ["Electrons, whose edge lies at the zone-boundary point k = (0, 0, 1.5): 750 mₑ in the ab plane and 390 along c, with a harmonic mean of 570. Their density-of-states mass, that of one band with both spins which would hold as many carriers as all their valleys do, is 19.4 mₑ. At the edge's own wavevector, the next band of its spin lies 0.08 eV higher. Among the states within 0.1 eV of the edge, that vertical distance falls to about 0.06 eV. The other spin's edge lies about 0.81 eV higher.", "HSE06 puts the conduction bottom at zone-boundary point k = (0.5, 0, 0.5), so the electrons' masses may differ from these.", "The gap of these bands, 1.88 eV, is well under HSE06's, 3.60, so their edges may be other states than the real ones, or have other shapes.", "The remaining notes are on the crystal's structure and ground state.", "The magnetic order is undecided, since the lowest states are too close to rank with confidence. The spins lie 8.0 Å or more apart and hardly couple, so they would be paramagnetic at all but the lowest temperatures.", "The gap depends on the order: in r²SCAN+rVV10 and on the same k-points, another state, with opposed spins and no net moment, has a gap that is 0.07 eV wider."], "on_the_method": {"known_error": "We have no test on magnets or on bands as narrow as its electrons' and holes', whose masses depend strongly on the functional, and whose real carriers often hop as small polarons."}}, "run_times": {"this_property": ["r²SCAN+rVV10 single point with band energies, 6 runs (10 atoms, 100 k-points, spin-polarised): from 57 s (bands at 1 k-point) to 5.5 min (bands at 320 k-points) on 16 vCPUs, summing to 18 min.", "BoltzTraP2, band interpolation and Boltzmann transport (10 atoms, 7 bands, 81 irreducible k-points): 5 s on 4 vCPUs (AMD EPYC).", "Together these used 4.9 vCPU-hours."]}}